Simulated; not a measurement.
{"formula": "CaRhZnSi2", "space_group": "I-4m2", "property": "optical response and colour of a metal", "method": {"name": "r²SCAN", "program": "dft", "known_error": "In our tests on 21 metals, its reflectance near 633 nm missed the measured one by 4 percentage points in the median, but by 19 to 28 in copper, TiN and AuAl₂, and in an earlier test by 38 in VN."}, "notes": ["The spectrum is that of independent particles, without local fields or spin–orbit coupling. The free electrons' damping isn't calculated, but taken as 0.1 eV. The transitions between bands are smeared by 0.1 eV, and their lifetimes, which would smooth peaks and dips, are left out.", "A reflectance is a flat surface's at normal incidence, and the colour is that of its mirror reflection in daylight. They and ε are means over polarisations. The film is free-standing and has that mean ε, and the sunlight is AM1.5G. The sphere is far smaller than the wavelength, and a value for a range is a mean over photon energy. The dip is the lowest clear local minimum from 390 to 750 nm, and its place is only rough.", "The lowest plasmon is taken as the first energy at which ε₁ rises through zero with an ε₂ under 2, or under 5 if that zero is sharp. The strongest peak of energy loss can lie far higher. Over 8 eV ε₁ often grazes zero, so the plasmon can be many eV wide, and another zero could have counted. Its energy hasn't been tested against measurement."], "structure": {"cell": {"a": 4.068, "c": 10.192}, "sites": [["Ca", "2a", 0, 0, 0], ["Rh", "2c", 0, 0.5, 0.25], ["Zn", "2d", 0, 0.5, 0.75], ["Si", "4e", 0, 0, 0.3824]], "relaxed_in": "r²SCAN", "starting_structure": "a calculated one from the Open Quantum Materials Database"}, "values": {"unscreened_plasma_energy_of_free_electrons_eV": 4.73, "least_unscreened_plasma_energy_over_polarisations_eV": 4.61, "polarisation_of_plasmon_and_onset": "none, as they are those of the mean ε", "lowest_plasmon_eV": 16.12, "interband_onset_eV": null, "reflectance_percent": {"450 nm": 40, "550 nm": 37, "633 nm": 45, "650 nm": 49}, "permittivity_at_633_nm": {"ε1": -2.0, "ε2": 7.9}, "dip_in_reflectance": {"wavelength_nm": 530, "reflectance_percent": 37}, "interband_ε2": {"0.5 eV": 54, "0.75 eV": 42, "1 eV": 33, "1.25 eV": 18, "1.5 eV": 13, "2 eV": 7.6, "3 eV": 12, "5 eV": 7.0}, "plasmonic_quality_−ε1/ε2_at_633_nm": 0.26, "colour_CIELAB": {"L*": 68, "a*": 6, "b*": -2, "C*": 6}, "sunlight_absorbed_by_an_opaque_piece_percent": 43, "daylight_through_a_10_nm_film_percent": 44, "width_of_hyperbolic_range_eV": 0.0, "absorption_of_a_small_sphere_in_water_um2_per_um3": {"400 to 700 nm": 21, "700 to 1350 nm": 7.3}, "mean_interband_ε2_from_800_to_2500_nm": 30}, "ground_state": {"method": "r²SCAN", "program": "dft", "energy_above_hull_meV_per_atom": 61, "magnetic_order": "none"}, "notes_on_the_results": {"notes": ["The free electrons' plasma energy is 4.73 eV (4.8 across c and 4.6 along c). The mean ε₁ first rises through zero at 2.06 eV, but with an ε₂ of 8.1 that is too damped to count as a plasmon. The lowest zero that is sharp, or has little loss, is the plasmon at 16.12 eV.", "Up to 8 eV, the mean ε₂ of the transitions between bands has local peaks of 12 at 3.0 eV and 8.1 at 6.4 eV. It is already over 1 at 0.3 eV, the lowest energy that is looked at, so no onset is given. A clear window, in which it stays under 1 just above the plasmon, is looked for only where the plasmon lies under 5 eV.", "Between 0.5 and 5 eV, a small sphere of it in water absorbs with its most prominent peak at 1.96 eV, where its cross-section for each volume is 26 μm² per μm³ and ε is −2.1 + 7.6i. By 5 eV that cross-section has risen further, to 59. The sphere's plasmon needs ε₁ near −3.5 and a small ε₂.", "From 4.21 eV to 5.27 eV, ε₁ is negative for one polarisation and positive for another, and that is the widest of several such stretches. But to count as hyperbolic it has to be larger in size than ε₂ in both, and no such range is 0.05 eV wide. Within that stretch it comes nearest at 4.32 eV, where ε is 0.71 + 7.3i across c and −1.4 + 11i along c."]}, "run_times": {"this_property": ["r²SCAN single point with independent-particle optics (5 atoms, 864 k-points, 61 bands, k·p interpolation between the k-points): 51 s on 4 vCPUs (AMD EPYC)."]}}